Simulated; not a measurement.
{"formula": "Ti8Ge2C3N3", "space_group": "P-3m1", "property": "optical response and colour of a metal", "method": {"name": "r²SCAN", "program": "dft", "known_error": "In our tests on 21 metals, its reflectance near 633 nm missed the measured one by 4 percentage points in the median, but by 19 to 28 in copper, TiN and AuAl₂, and in an earlier test by 38 in VN."}, "notes": ["The spectrum is that of independent particles, without local fields or spin–orbit coupling. The free electrons' damping isn't calculated, but taken as 0.1 eV. The transitions between bands are smeared by 0.1 eV, and their lifetimes, which would smooth peaks and dips, are left out.", "A reflectance is a flat surface's at normal incidence, and the colour is that of its mirror reflection in daylight. They and ε are means over polarisations. The film is free-standing and has that mean ε, and the sunlight is AM1.5G. The sphere is far smaller than the wavelength, and a value for a range is a mean over photon energy.", "The lowest plasmon is taken as the first energy at which ε₁ rises through zero with an ε₂ under 2, or under 5 if that zero is sharp. The strongest peak of energy loss can lie far higher. Over 8 eV ε₁ often grazes zero, so the plasmon can be many eV wide, and another zero could have counted. Its energy hasn't been tested against measurement."], "structure": {"cell": {"a": 3.045, "c": 22.716}, "sites": [["Ti", "2c", 0, 0, 0.1604], ["Ti", "2c", 0, 0, 0.3435], ["Ti", "2d", "1/3", "2/3", 0.0535], ["Ti", "2d", "1/3", "2/3", 0.4453], ["Ge", "2d", "1/3", "2/3", 0.2517], ["C", "1a", 0, 0, 0], ["C", "2d", "1/3", "2/3", 0.8881], ["N", "1b", 0, 0, 0.5], ["N", "2d", "1/3", "2/3", 0.6069]], "relaxed_in": "r²SCAN", "starting_structure": "a calculated one from the Open Quantum Materials Database"}, "values": {"unscreened_plasma_energy_of_free_electrons_eV": 3.2, "least_unscreened_plasma_energy_over_polarisations_eV": 1.95, "polarisation_of_plasmon_and_onset": "across c", "lowest_plasmon_eV": 16.13, "interband_onset_eV": null, "reflectance_percent": {"450 nm": 47, "550 nm": 57, "633 nm": 63, "650 nm": 62}, "permittivity_at_633_nm": {"ε1": -6.3, "ε2": 26}, "interband_ε2": {"0.5 eV": 76, "0.75 eV": 52, "1 eV": 40, "1.25 eV": 32, "1.5 eV": 29, "2 eV": 24, "3 eV": 12, "5 eV": 9.9}, "plasmonic_quality_−ε1/ε2_at_633_nm": 0.24, "colour_CIELAB": {"L*": 80, "a*": 2, "b*": 10, "C*": 10}, "sunlight_absorbed_by_an_opaque_piece_percent": 41, "daylight_through_a_10_nm_film_percent": 25, "width_of_hyperbolic_range_eV": 0.0, "absorption_of_a_small_sphere_in_water_um2_per_um3": {"400 to 700 nm": 17, "700 to 1350 nm": 4.5}, "mean_interband_ε2_from_800_to_2500_nm": 42}, "ground_state": {"method": "r²SCAN", "program": "dft", "energy_above_hull_meV_per_atom": 21, "magnetic_order": "none"}, "notes_on_the_results": {"notes": ["The free electrons' plasma energy is 3.20 eV (3.7 across c and 2.0 along c). The plasmon is given for light polarised across c, where the crystal conducts best. That polarisation's ε₁ first rises through zero at 0.68 eV, but with an ε₂ of 55 that is too damped to count as a plasmon. The lowest zero that is sharp, or has little loss, is the plasmon at 16.13 eV.", "For light polarised across c, the ε₂ of the transitions between bands is already over 1 at 0.3 eV, the lowest energy that is looked at, so no onset is given. A clear window, in which it stays under 1 just above the plasmon, is looked for only where the plasmon lies under 5 eV.", "The absorption of a small sphere of it in water has no strong, clear peak between 0.5 and 5 eV, but rises to 45 μm² per μm³ by 5 eV. The sphere's plasmon needs ε₁ near −3.5 and a small ε₂.", "From 2.40 eV to 2.97 eV, ε₁ is negative for one polarisation and positive for another, and that is the widest of several such stretches. But to count as hyperbolic it has to be larger in size than ε₂ in both, and no such range is 0.05 eV wide. Within that stretch it comes nearest at 2.75 eV, where ε is −1.4 + 13i across c and 1.3 + 12i along c."]}, "run_times": {"this_property": ["r²SCAN single point with independent-particle optics (16 atoms, 392 k-points, 177 bands, k·p interpolation between the k-points): 67 s on 4 vCPUs (AMD EPYC)."]}}